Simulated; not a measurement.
{"formula": "C11H10N2", "space_group": "P-1", "property": "electric field gradients and quadrupole couplings", "method": {"name": "r²SCAN+rVV10", "program": "dft", "known_error": "In our tests on 74 crystals, 83 quadrupole couplings of various elements lay typically 10% from the measured ones, and within 25% four times in five, though small ones can be far off."}, "notes": ["The gradients are for atoms at rest. Vzz is the tensor's principal value of largest size. A coupling is the size of eQVzz/h, for the isotope's tabulated quadrupole moment Q (Stone, IAEA, INDC(NDS)-0833, 2021). A site's number counts its element's sites in the structure's order.", "Our tests had no ²H, and no ¹⁴N in a molecule. Where water or a CH₃, NH₃ or NH₄ group turns, a measured coupling is an average, and can be far smaller.", "The remaining notes are on the crystal's structure and ground state.", "In a crystal of molecules, the gap in r²SCAN+rVV10 was typically 35 to 45% narrower than by G₀W₀ in our tests."], "caution": "Some of these results are doubtful; see the notes after them.", "structure": {"cell": {"a": 7.427, "b": 7.751, "c": 8.715, "alpha": 98.84, "beta": 98.48, "gamma": 117.64}, "sites": [["C", "2i", 0.0055, 0.0802, 0.2771], ["C", "2i", 0.0298, 0.3736, 0.6518], ["C", "2i", 0.0376, 0.0929, 0.7405], ["C", "2i", 0.1889, 0.4345, 0.9076], ["C", "2i", 0.1903, 0.605, 0.872], ["C", "2i", 0.2771, 0.4328, 0.0582], ["C", "2i", 0.2803, 0.7817, 0.9933], ["C", "2i", 0.3675, 0.6099, 0.1791], ["C", "2i", 0.3674, 0.784, 0.1466], ["C", "2i", 0.4611, 0.6144, 0.3455], ["C", "2i", 0.4608, 0.9723, 0.279], ["H", "2i", 0.0264, 0.2288, 0.2924], ["H", "2i", 0.0542, 0.711, 0.4706], ["H", "2i", 0.2761, 0.2989, 0.0816], ["H", "2i", 0.2812, 0.9152, 0.9692], ["H", "2i", 0.3719, -0.0299, 0.6715], ["H", "2i", 0.3646, 0.6223, 0.4273], ["H", "2i", 0.3823, 0.2543, 0.6036], ["H", "2i", 0.3851, 0.9452, 0.3781], ["H", "2i", 0.4444, 0.0903, 0.2361], ["H", "2i", 0.4725, 0.4792, 0.3462], ["N", "2i", 0.0836, 0.2849, 0.7636], ["N", "2i", 0.0909, 0.5621, 0.7116]], "relaxed_in": "r²SCAN+rVV10", "starting_structure": "a measured one from the Crystallography Open Database"}, "values": {"sites": {"C1": {"Vzz_1e21_V_per_m2": 2.24, "asymmetry": 0.97}, "C2": {"Vzz_1e21_V_per_m2": -2.81, "asymmetry": 0.18}, "C3": {"Vzz_1e21_V_per_m2": 0.63, "asymmetry": 0.45}, "C4": {"Vzz_1e21_V_per_m2": -2.96, "asymmetry": 0.56}, "C5": {"Vzz_1e21_V_per_m2": -2.16, "asymmetry": 0.26}, "C6": {"Vzz_1e21_V_per_m2": 1.89, "asymmetry": 0.26}, "C7": {"Vzz_1e21_V_per_m2": 2.35, "asymmetry": 0.16}, "C8": {"Vzz_1e21_V_per_m2": 2.42, "asymmetry": 0.27}, "C9": {"Vzz_1e21_V_per_m2": 2.38, "asymmetry": 0.3}, "C10": {"Vzz_1e21_V_per_m2": 0.6, "asymmetry": 0.48}, "C11": {"Vzz_1e21_V_per_m2": 0.61, "asymmetry": 0.65}, "H1": {"Vzz_1e21_V_per_m2": 2.88, "asymmetry": 0.05, "isotope": "2H", "quadrupole_coupling_size_MHz": 0.199, "highest_NQR_line_MHz": 0.152}, "H2": {"Vzz_1e21_V_per_m2": 2.84, "asymmetry": 0.08, "isotope": "2H", "quadrupole_coupling_size_MHz": 0.196, "highest_NQR_line_MHz": 0.151}, "H3": {"Vzz_1e21_V_per_m2": 2.87, "asymmetry": 0.08, "isotope": "2H", "quadrupole_coupling_size_MHz": 0.199, "highest_NQR_line_MHz": 0.153}, "H4": {"Vzz_1e21_V_per_m2": 2.87, "asymmetry": 0.07, "isotope": "2H", "quadrupole_coupling_size_MHz": 0.198, "highest_NQR_line_MHz": 0.152}, "H5": {"Vzz_1e21_V_per_m2": 2.77, "asymmetry": 0.02, "isotope": "2H", "quadrupole_coupling_size_MHz": 0.192, "highest_NQR_line_MHz": 0.145}, "H6": {"Vzz_1e21_V_per_m2": 2.74, "asymmetry": 0.03, "isotope": "2H", "quadrupole_coupling_size_MHz": 0.189, "highest_NQR_line_MHz": 0.143}, "H7": {"Vzz_1e21_V_per_m2": 2.77, "asymmetry": 0.02, "isotope": "2H", "quadrupole_coupling_size_MHz": 0.191, "highest_NQR_line_MHz": 0.145}, "H8": {"Vzz_1e21_V_per_m2": 2.81, "asymmetry": 0.03, "isotope": "2H", "quadrupole_coupling_size_MHz": 0.194, "highest_NQR_line_MHz": 0.147}, "H9": {"Vzz_1e21_V_per_m2": 2.83, "asymmetry": 0.04, "isotope": "2H", "quadrupole_coupling_size_MHz": 0.196, "highest_NQR_line_MHz": 0.149}, "H10": {"Vzz_1e21_V_per_m2": 2.81, "asymmetry": 0.04, "isotope": "2H", "quadrupole_coupling_size_MHz": 0.194, "highest_NQR_line_MHz": 0.147}, "N1": {"Vzz_1e21_V_per_m2": -7.33, "asymmetry": 0.32, "Vzz_axis": "at 90° to its shortest bond (to C)", "isotope": "14N", "quadrupole_coupling_size_MHz": 3.62, "highest_NQR_line_MHz": 3.01}, "N2": {"Vzz_1e21_V_per_m2": -7.58, "asymmetry": 0.07, "Vzz_axis": "at 50° to its shortest bond (to C)", "isotope": "14N", "quadrupole_coupling_size_MHz": 3.74, "highest_NQR_line_MHz": 2.88}}}, "ground_state": {"method": "r²SCAN+rVV10", "program": "dft", "energy_above_hull_meV_per_atom": 260, "magnetic_order": "none"}, "notes_on_the_results": {"notes": ["By Löwdin's projections, N1's p orbital along the axis of Vzz holds 1.52 electrons, and the two across it 1.19 each on average; N2's p orbital along the axis of Vzz holds 1.57 electrons, and the two across it 1.18 each on average. These counts move charge from anions to cations, so they compare only between sites with like neighbours, and to about 0.03 electron. In our tests such counts followed large changes of a gradient, but not always those of about 10%.", "Where the asymmetry is near 1, Vzz's sign and axis say little.", "The remaining notes are on the crystal's structure and ground state.", "Its volume ends 6% smaller than in the measured structure from which it began. The calculation leaves out thermal and zero-point expansion."]}, "run_times": {"this_property": ["r²SCAN+rVV10 single point with electric field gradients (46 atoms, 100 k-points): 13 s on 16 vCPUs (AMD EPYC).", "r²SCAN+rVV10 single point (46 atoms, 100 k-points): 28 s on 16 vCPUs (AMD EPYC).", "Together these used 11 vCPU-minutes."]}}